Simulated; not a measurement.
{"formula": "Ba2PuHfN4", "space_group": "P4mm", "property": "magnetic ground state among collinear orders", "method": {"name": "r²SCAN", "program": "dft", "known_error": "On compounds of Ce, Yb and the actinides in our tests, it told rightly whether a magnet has a net moment or is an antiferromagnet in 29 of 41, and gave moments to 30 of 43 that have no magnetic order."}, "notes": ["The moments are spins alone, and a site's is that within a sphere whose radius is about 0.4 of its atom's shortest bond.", "A label such as N1 counts that element's sites, in the structure's order.", "The values with spin–orbit coupling rest on a further run, with no atom moved and the spins started along c. All the others leave it out. A small change in an actinide's spin doesn't show that the coupling matters little.", "A partly filled 5f shell has several states in r²SCAN, and a calculation can end in one that is up to 0.1 eV per atom above the lowest, with another gap and another ranking of the magnetic orders.", "The moments on plutonium are the spins alone, without the orbital moment, which opposes the spin and is usually as large or larger. The real moments on plutonium, and their order, may be quite different, or they may vanish.", "r²SCAN puts the filled 5f levels of plutonium too high and the empty ones too low, so the real gap may be much wider than r²SCAN's."], "caution": "Some of these results are doubtful; see the notes after them.", "values": {"magnetic_order": "ferromagnetic", "kind_of_order_is_decided_in_this_method": false, "net_moment_μB_per_formula_unit": 4.0, "magnetisation_T": 0.31, "site_moments_μB": {"Pu": 3.38, "N1": -0.17, "N3": [-0.06, -0.08]}, "with_spin_orbit": {"sizes_of_spin_moments_μB": {"Pu": 3.2, "N": {"from": 0.0, "to": 0.15}}, "net_spin_moment_μB_per_formula_unit": 3.84}, "without_it_on_the_same_k_points": {"sizes_of_spin_moments_μB": {"Pu": 3.38, "N": {"from": 0.0, "to": 0.17}}, "net_spin_moment_μB_per_formula_unit": 4.0}, "list_of_orders_from_another_structure_or_filling": [{"order": "spins opposed in half of the Pu–Pu pairs at 4.19 Å and half at 8.68 Å", "energy_meV_per_magnetic_atom": -80}, {"order": "spins opposed in half of the Pu–Pu pairs at 4.19 Å and all at 8.68 Å", "energy_meV_per_magnetic_atom": -79}, {"order": "spins opposed in half of the Pu–Pu pairs at 4.19 Å and none at 8.68 Å", "energy_meV_per_magnetic_atom": -79}, {"order": "parallel spins", "energy_meV_per_magnetic_atom": 0}, {"order": "spins opposed in all of the Pu–Pu pairs at 4.19 Å and none at 8.68 Å", "energy_meV_per_magnetic_atom": 167}]}, "structure": {"cell": {"a": 4.199, "c": 8.66}, "sites": [["Ba", "1a", 0, 0, 0], ["Ba", "1b", 0.5, 0.5, 0.2999], ["Pu", "1a", 0, 0, 0.5788], ["Hf", "1b", 0.5, 0.5, 0.767], ["N", "1a", 0, 0, 0.3356], ["N", "1b", 0.5, 0.5, 0.9954], ["N", "2c", 0.5, 0, 0.6931]], "relaxed_in": "r²SCAN", "starting_structure": "a calculated one from the Open Quantum Materials Database"}, "ground_state": {"method": "r²SCAN", "program": "dft", "energy_above_hull_meV_per_atom": 25}, "notes_on_the_results": {"notes": ["By their coarse meshes of k-points, the list's energies can be several meV off.", "The magnetic order is undecided, since an order that lay near or below parallel spins in rougher runs has no final run on this structure. The values are for the lowest that has one.", "This is the lowest state found from seven collinear starts. The list's distances and energies, per Pu, are from rougher runs with fewer k-points, on the structure to which parallel spins first relaxed. With the two compared states relaxed and with the full k-points, the best other state (spins opposed in half of the pairs at 4.19 Å and all at 8.68 Å) lies 3.4 meV per Pu higher. The gap depends on the magnetic order: on the k-points of the final runs in r²SCAN, an order with opposed spins at +3.4 meV per Pu has a gap about 0.3 eV wider than the given order's. The list leaves out further states, from +0.1 up.", "Parallel spins gain 95 meV per Pu by a distortion that changes the crystal's symmetry, to which an opposed order led. Much of that gain may come from another filling of the f orbitals, and not from the atoms' moves.", "A distortion to a lower symmetry strains the crystal by up to 0.7% and shifts atoms by up to 0.04 Å, which is averaged out in the structure that is given.", "Another order, which lay 0.1 meV per Pu above parallel spins in the rougher runs, has no final run on this state's structure. So their lead may be smaller.", "The list is from before parallel spins gained 95 meV per Pu, so its differences hold much of that gain, and aren't couplings of the spins."]}}